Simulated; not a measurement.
{"property": "XPS core-level shifts at a defect", "host": "β-Si₃N₄", "formula": "Si3N4", "space_group": "P6_3/m", "defect": "Pt on a site of Si", "symbol": "Pt_Si(0)", "charge": 0, "series": ["Core-level shifts of the host's atoms around a guest on a site of Si in β-Si₃N₄"], "method": "Every value is calculated by DFT, and not measured, in the plane-wave PAW program VASP 6.6.1. The cell has 168 sites, on a lattice from r²SCAN in our DFT code, with one mean-value k-point, a cutoff of 410 eV and the PAW files N, Pt and Si_GW. The start is the lowest state of this charge in an earlier search of many sites, shapes and spins, in r²SCAN and HSE06. Its relaxation is in the meta-GGA r²SCAN, as a closed shell. That state's bonds, charges and core levels are used to choose at most three atoms, within 5.5 Å of the defect. On that structure, r²SCAN, the screened hybrid HSE06 and the GGA PBEsol give each one's binding energy as the difference of two total energies (ΔSCF), without and with a whole core hole. Its electron leaves the cell, the valence electrons relax, and the atoms and the other core electrons are held. The hole has no spin, and there is no spin–orbit coupling. Such an energy holds a constant of the PAW file, so only its shift is given, from a reference in the same supercell. Our own code aligns each cell with the perfect one by its far atoms' core levels, and takes out the potential of a charged defect's images, as Kumagai and Oba's point charges (Phys. Rev. B 89, 195205) in the crystal's calculated static permittivity. Bader charges are from critic2, with the smooth valence density summed in the whole density's basins, so they can differ from all-electron ones. The warm-ups start from neutral atoms' density, which in a charged cell draws a harmless warning from VASP's mixer (BRMIX).", "definitions": "A positive shift is to a higher binding energy. It's that between two peaks of one sample, with one Fermi level, in the limit of few defects. A defect that moves the Fermi level also moves all the peaks together, which isn't counted. A charged defect's own potential is counted, with no screening by free carriers or by a nearby defect of the other sign. The initial-state part is from the Kohn–Sham core level in the ground state, and the screening part is the rest, which is negative where the electrons screen the hole better than at the reference. The final state is the one that an SCF with a closed shell reached, and there are no satellites, widths or intensities. Few atoms lie beside a dilute defect, so a shift doesn't show that its peak could be seen. A small v is a vacancy.", "lab_check": "This method missed its lab check, whose mark was a mean miss of 25%. On 36 shifts of a host's atom with one or two known bonds changed, r²SCAN's mean miss was 0.63 eV, or 56% of the measured shifts' mean size (59% in HSE06 and 52% in PBEsol). Of the 34 that were measured at 0.3 eV or more, it gave 33 the right sign and 1 almost no shift, but it gave the smaller shift of Si–H in silicon the wrong sign. All are lines of O, C, Si, Ge or As, so no metal's line was checked, and none was measured at a lone defect in a bulk crystal. They are of the same bond at a surface, at an interface or in a film, where its strain, screening and charge differ. Our shift was too large in 13 of the 14 where our defect was charged (mostly O–H), and too small in 15 of the 22 where it was neutral. On 6 shifts between two forms of a guest, mostly in heavily doped or implanted samples, r²SCAN's mean miss was 2.55 eV (89%), with every sign right. Most of that miss is from two shifts in SiO₂ between forms of opposite charge, which it made about 2.5 times too large.", "known_error": "In our tests in r²SCAN, a cell about twice as large moved 35 shifts at 16 charged defects by a mean 0.02 eV (1.5% of their mean size) and at most 0.08, and 12 shifts at 6 neutral ones by a mean 0.04 eV (6%) and at most 0.15, at a deep defect in silicon. A cutoff of 600 eV with harder PAW files for the light elements moved 20 shifts by a mean 0.01 eV (0.7%). Like atoms' core levels in the perfect cells differ by up to 0.04 eV, and mostly by under 0.01, so a shift of under 0.1 eV means little. Searching 47 defects again, with three times the random moves, found a state that was over 0.1 eV lower at 5 of their 154 stable charges (3%), all in oxides.", "notes": ["Pt's own line isn't given, as this defect is the reference for Pt's other forms in this crystal.", "In our tests on a few gas molecules, the frozen core of this PAW file for Si made Si 2p shifts about 10% larger than all-electron ΔSCF's in PySCF with bonds to F or Cl, and about 20% with bonds to O."], "lines": [{"line": "N 1s", "atom": "N2", "which": "the N whose bonds the defect changes most, or one of several such, which is on or near a site of its own, 1.9 Å from the nearest part of the defect", "neighbours_in_r²SCAN": "2 Si at 1.70 to 1.71 Å and 1 Pt at 1.88 Å", "Bader_charge_in_r²SCAN_e": -1.75, "against": "the line of N on the same kind of site in the perfect crystal", "shift_eV": {"r²SCAN": -0.19, "HSE06": -0.13, "PBEsol": -0.11}, "shift_from_the_mean_line_of_all_its_sites_eV": {"r²SCAN": -0.49, "HSE06": -0.44, "PBEsol": -0.39}, "agreement_between_methods": "The three methods agree on the sign. They span 0.08 eV, or 56% of their mean size.", "parts_in_r²SCAN_eV": {"initial_state": 0.85, "screening": -1.04}, "alignment_and_images_included_in_r²SCAN_eV": 0.05, "reference_sites_in_r²SCAN": [{"share": 0.75, "neighbours": "3 Si at 1.73 to 1.74 Å", "Bader_charge_e": -2.31, "shift_from_the_mean_eV": 0.1}, {"is_this_atom's": true, "share": 0.25, "neighbours": "3 Si at 1.73 Å", "Bader_charge_e": -2.31, "shift_from_the_mean_eV": -0.3}]}, {"line": "N 1s", "atom": "N6", "which": "of the N at and around the defect, the one with the largest initial-state shift, which is on or near a site of its own, 2.5 Å from the nearest part of the defect", "neighbours_in_r²SCAN": "3 Si at 1.78 to 1.81 Å and 1 Pt at 2.45 Å", "Bader_charge_in_r²SCAN_e": -2.16, "against": "the line of N on the same kind of site in the perfect crystal", "shift_eV": {"r²SCAN": 0.91, "HSE06": 1.0, "PBEsol": 0.89}, "shift_from_the_mean_line_of_all_its_sites_eV": {"r²SCAN": 1.01, "HSE06": 1.11, "PBEsol": 0.99}, "agreement_between_methods": "The three methods agree on the sign. They span 0.11 eV, or 12% of their mean size.", "parts_in_r²SCAN_eV": {"initial_state": 1.48, "screening": -0.57}, "alignment_and_images_included_in_r²SCAN_eV": 0.05, "reference_sites_in_r²SCAN": [{"is_this_atom's": true, "share": 0.75, "neighbours": "3 Si at 1.73 to 1.74 Å", "Bader_charge_e": -2.31, "shift_from_the_mean_eV": 0.1}, {"share": 0.25, "neighbours": "3 Si at 1.73 Å", "Bader_charge_e": -2.31, "shift_from_the_mean_eV": -0.3}]}, {"line": "Si 2p", "atom": "Si17", "which": "of the Si at and around the defect, the one with the largest initial-state shift, which is on or near a site of its own, 3.5 Å from the nearest part of the defect", "neighbours_in_r²SCAN": "4 N at 1.71 to 1.81 Å", "Bader_charge_in_r²SCAN_e": 3.07, "against": "the line of Si in the perfect crystal", "shift_eV": {"r²SCAN": 0.35, "HSE06": 0.38, "PBEsol": 0.33}, "agreement_between_methods": "The three methods agree on the sign. They span 0.05 eV, or 14% of their mean size.", "parts_in_r²SCAN_eV": {"initial_state": 0.42, "screening": -0.07}, "alignment_and_images_included_in_r²SCAN_eV": 0.05, "reference_sites_in_r²SCAN": [{"neighbours": "4 N at 1.73 to 1.74 Å", "Bader_charge_e": 3.08}]}], "structure_in_r²SCAN": {"shape": "One Pt lies 0.42 Å from a 4-fold site of Si, with 5 N at 1.88 to 2.45 Å.", "largest_force_eV_per_Å": 0.01, "triplet_above_the_closed_shell_at_this_structure_and_k_point_eV": 0.44, "nearest_and_most_shifted_atoms": {"columns": "atom, x, y and z (Å from the defect's middle), Bader charge (e), and initial-state shift (eV; N 1s and Si 2p) from its own site in the perfect crystal, or for one of the defect's own atoms from its reference", "rows": ["Pt1 0.000 0.000 0.000 +1.00 –", "N2 -0.598 -1.779 0.005 -1.75 +0.85", "N3 0.567 1.135 1.580 -1.88 -0.09", "N4 0.567 1.138 -1.579 -1.88 -0.10", "N5 -1.867 0.887 0.002 -1.87 +0.26", "N6 2.107 -1.253 0.002 -2.16 +1.48", "Si7 0.913 -2.579 0.003 +3.08 +0.27", "Si8 -0.243 0.404 -2.906 +3.08 -0.15", "Si9 -0.243 0.404 2.910 +3.08 -0.15", "Si10 -2.240 -2.215 0.001 +3.10 -0.17", "Si11 2.025 1.960 1.472 +3.09 -0.41", "Si12 2.026 1.960 -1.473 +3.09 -0.41", "N13 -0.450 -1.348 -2.857 -2.30 +0.25", "N14 -0.449 -1.348 2.860 -2.30 +0.24", "Si15 -2.641 1.442 -1.439 +3.08 -0.16", "Si16 -2.641 1.443 1.444 +3.08 -0.16", "Si17 3.087 -0.846 -1.467 +3.07 +0.42", "Si18 3.088 -0.846 1.471 +3.07 +0.42", "N19 4.644 -1.625 -1.429 -2.31 +0.30", "N20 4.645 -1.626 1.440 -2.31 +0.30"]}, "primitive_cell_Å": ["0.0000 0.0000 -2.9061", "3.8027 -6.5865 0.0000", "-7.6055 0.0000 0.0000"], "supercell_matrix": [[0, 2, 1], [0, 1, -1], [-4, -1, 0]], "nearest_image_Å": 13.2}, "run_times": ["r²SCAN relaxation in VASP, with core levels and a triplet's single point (168 atoms): 637 s on 16 vCPUs (Intel Xeon).", "r²SCAN relaxation of the perfect cell in VASP, with core levels and Bader charges (168 atoms): 447 s on 16 vCPUs (AMD EPYC).", "r²SCAN single point in VASP, and its Bader charges in critic2, 2 runs (168 atoms): 214 to 265 s each on 16 vCPUs (AMD EPYC).", "r²SCAN single points without a core hole and with each, in VASP, from a semilocal warm-up, 3 runs (168 atoms): 382 to 740 s each on 16 vCPUs (AMD EPYC).", "HSE06 single point without a core hole, in VASP, from a semilocal warm-up, 2 runs (168 atoms): 684 to 986 s each on 16 vCPUs (AMD EPYC, Intel Xeon).", "HSE06 single point with a core hole, in VASP, from a semilocal warm-up, 6 runs (168 atoms): 741 to 1,730 s each on 16 vCPUs (AMD EPYC, Intel Xeon).", "PBEsol single points without a core hole and with each, in VASP, from a semilocal warm-up, 3 runs (168 atoms): 148 to 454 s each on 16 vCPUs (Intel Xeon).", "PBEsol single point without a core hole, in VASP, from a semilocal warm-up (168 atoms): 168 s on 16 vCPUs (AMD EPYC)."]}